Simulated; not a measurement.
{"formula": "Hf2MoC3", "space_group": "P-3m1", "property": "optical response and colour of a metal", "method": {"name": "r²SCAN", "program": "dft", "known_error": "In our tests on 21 metals, its reflectance near 633 nm missed the measured one by 4 percentage points in the median, but by 19 to 28 in copper, TiN and AuAl₂, and in an earlier test by 38 in VN."}, "notes": ["The spectrum is that of independent particles, without local fields or spin–orbit coupling. The free electrons' damping isn't calculated, but taken as 0.1 eV. The transitions between bands are smeared by 0.1 eV, and their lifetimes, which would smooth peaks and dips, are left out.", "A reflectance is a flat surface's at normal incidence, and the colour is that of its mirror reflection in daylight. They and ε are means over polarisations. The film is free-standing and has that mean ε, and the sunlight is AM1.5G. The sphere is far smaller than the wavelength, and a value for a range is a mean over photon energy.", "The lowest plasmon is taken as the first energy at which ε₁ rises through zero with an ε₂ under 2, or under 5 if that zero is sharp. The strongest peak of energy loss can lie far higher. Over 8 eV ε₁ often grazes zero, so the plasmon can be many eV wide, and another zero could have counted. Its energy hasn't been tested against measurement."], "structure": {"cell": {"a": 3.212, "c": 7.838}, "sites": [["Hf", "2d", "1/3", "2/3", 0.3266], ["Mo", "1a", 0, 0, 0], ["C", "1b", 0, 0, 0.5], ["C", "2d", "1/3", "2/3", 0.8436]], "relaxed_in": "r²SCAN", "starting_structure": "a calculated one from the Open Quantum Materials Database"}, "values": {"unscreened_plasma_energy_of_free_electrons_eV": 3.1, "least_unscreened_plasma_energy_over_polarisations_eV": 3.01, "polarisation_of_plasmon_and_onset": "none, as they are those of the mean ε", "lowest_plasmon_eV": 22.72, "interband_onset_eV": null, "reflectance_percent": {"450 nm": 40, "550 nm": 45, "633 nm": 46, "650 nm": 48}, "permittivity_at_633_nm": {"ε1": 1.7, "ε2": 14}, "interband_ε2": {"0.5 eV": 6.8, "0.75 eV": 22, "1 eV": 63, "1.25 eV": 43, "1.5 eV": 27, "2 eV": 14, "3 eV": 10, "5 eV": 12}, "colour_CIELAB": {"L*": 73, "a*": -2, "b*": 5, "C*": 5}, "sunlight_absorbed_by_an_opaque_piece_percent": 47, "daylight_through_a_10_nm_film_percent": 30, "width_of_hyperbolic_range_eV": 0.0, "absorption_of_a_small_sphere_in_water_um2_per_um3": {"400 to 700 nm": 15, "700 to 1350 nm": 4.7}, "mean_interband_ε2_from_800_to_2500_nm": 35}, "ground_state": {"method": "r²SCAN", "program": "dft", "energy_above_hull_meV_per_atom": 79, "magnetic_order": "none"}, "notes_on_the_results": {"notes": ["The free electrons' plasma energy is 3.10 eV (3.1 across c and 3.0 along c). The mean ε₁ first rises through zero at 0.45 eV, but with an ε₂ of 17 that is too damped to count as a plasmon. The lowest zero that is sharp, or has little loss, is the plasmon at 22.72 eV.", "Up to 8 eV, the mean ε₂ of the transitions between bands has local peaks of 67 at 1.1 eV and 19 at 4.4 eV. It is already over 1 at 0.3 eV, the lowest energy that is looked at, so no onset is given. A clear window, in which it stays under 1 just above the plasmon, is looked for only where the plasmon lies under 5 eV.", "At 633 nm, depending on the polarisation, it reflects 47% across c and 44% along c, a contrast of 3 points.", "The absorption of a small sphere of it in water has no strong, clear peak between 0.5 and 5 eV, but rises to 41 μm² per μm³ by 5 eV. The sphere's plasmon needs ε₁ near −3.5 and a small ε₂.", "From 6.00 eV to 7.12 eV, ε₁ is negative for one polarisation and positive for another, and that is the widest of several such stretches. But to count as hyperbolic it has to be larger in size than ε₂ in both, and no such range is 0.05 eV wide. Within that stretch it comes nearest at 6.12 eV, where ε is −0.68 + 8.0i across c and 0.65 + 7.2i along c.", "The remaining notes are on the crystal's structure and ground state.", "The crystal lies 79 meV per atom above another structure of this formula, one from our own calculations in space group P6_3/mmc."]}, "run_times": {"this_property": ["r²SCAN single point with independent-particle optics (6 atoms, 1,125 k-points, 39 empty bands): 11 min on 4 vCPUs (AMD EPYC)."]}}